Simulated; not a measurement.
{"formula": "BaZnF4", "space_group": "Cmc2_1", "property": "point defect", "of": {"defect": "Zn on Ba's site"}, "method": {"name": "r²SCAN supercell at one k-point, searched from several starting structures in PBEsol, corrected for its size, and set against HSE06's band edges", "program": "VASP 6.6.1, with our DFT code for the band edges and the permittivity, and pydefect 0.10.1 for the correction"}, "notes": ["Charges from +2 to −2 were calculated, in a supercell of 48 atoms whose images lie 9.5 Å apart. There, at one mean-value k-point, away from Γ, VASP relaxed 16 defect structures with PBEsol, and then, with r²SCAN, the best at each charge that the defect held. A relaxation stops, often at its first step in the second functional, once it is predicted to gain under 4 meV more in the first or 8 meV in the second, and that gain is counted. One that runs out of steps may have up to 50 meV left. The size correction (after Kumagai and Oba) uses a static permittivity of 9.7 to 16.3 by axis.", "An electron that might trap itself beside it wasn't sought. Only the nearest neighbours are listed, so longer bonds may be left out. HSE06 often makes so wide a gap too narrow, by a few tenths of an eV or, in the widest, by over 2 eV, so levels may lie further from one edge or both than is given, and one just inside the true gap may be missed. The edges' error also passes into the formation energies of charged states, and of those with a shallow or localised carrier.", "The remaining notes are on the crystal's structure and ground state.", "The gap of a halide in r²SCAN is typically 25 to 35% too narrow, by our tests."], "caution": "Some of these results are doubtful; see the notes after them.", "structure": {"cell": {"a": 4.212, "b": 14.497, "c": 5.823}, "sites": [["Ba", "4a", 0, 0.1463, 0], ["Zn", "4a", 0, 0.4122, 0.0375], ["F", "4a", 0, 0.0777, 0.5483], ["F", "4a", 0, 0.3012, 0.2394], ["F", "4a", 0, 0.3312, 0.767], ["F", "4a", 0, 0.4718, 0.3615]], "relaxed_in": "r²SCAN", "starting_structure": "a measured one from the Crystallography Open Database"}, "values": {"host_band_gap_eV": 7.14, "stable_charges": [0, -2], "transition_levels": [{"charges": "0/-2", "above_valence_band_eV": 5.81, "below_conduction_band_eV": 1.32}], "formation_energy_with_fermi_level_at_valence_band_top_eV": {"0": 1.16, "-1": 7.14, "-2": 12.79}, "formation_energy_with_fermi_level_in_mid_gap_eV": 1.16, "growth_for_these_energies": {"favours_the_defect": "most", "chemical_potentials_from_elements_at_0_K_eV": {"Zn": 0.0, "Ba": -4.64}, "in_equilibrium_with": ["solid BaF₂ from the Materials Project", "solid Ba₆Zn₇F₂₆ from the Materials Project"]}, "capture_of_a_carrier": {"charge_before": -2, "captures": "hole", "zero_phonon_line_eV": 5.64, "relaxation_energy_eV": 2.09, "mean_phonon_energy_meV": 24, "huang_rhys_factor": 86.7, "classical_barrier_to_nonradiative_capture_eV": 1.51, "emission_peak_if_radiative_eV": 3.55, "emission_width_at_300_K_eV": 0.8}}, "ground_state": {"method": "r²SCAN", "program": "our DFT code", "energy_above_hull_meV_per_atom": 2, "magnetic_order": "none"}, "notes_on_the_results": {"notes": ["Aligned by the mean electrostatic potential, HSE06's valence-band top lies 1.31 eV below r²SCAN's, and its conduction-band bottom 0.45 eV above r²SCAN's, whose gap is 5.37 eV with the supercell's settings. Unless it is said below, a deep level stays put while those edges move, so its depth changes by that edge's shift.", "The level (0/−2) takes more than one electron at once (negative U), and there the charge −1 lies 0.17 eV higher.", "At a charge of 0, it has 6 F at 1.99 to 2.61 Å, where Ba had 9 F at 2.64 to 3.00 Å (of which 3 F are now 3.58 to 3.73 Å away), and lies 0.8 Å off the site. At a charge of −2, it has 7 F at 2.73 to 3.12 Å, where Ba had 9 F at 2.64 to 3.00 Å (of which 2 F are now 3.36 to 3.47 Å away), and lies 0.3 Å off the site. At a charge of +1 the defect has the localised hole. 56% of its orbital is on one Zn, with 34% in all on three F nearby. The Zn's 6 bonds to F, of 1.95 to 2.18 Å, change by between −0.27 and +0.01 Å.", "These energies put the crystal 2 meV per atom above its competing phases of other formulas, which is within the functional's error, so it is taken as level with them, which narrows the chemical potentials' range or fixes them.", "At a charge of −2 the defect can capture a hole from the valence-band top, which frees 5.64 eV. The atoms then move, by 7.6 amu^½ Å in mass-weighted distance, and give 2.09 eV to phonons, so the emission peaks at 3.55 eV. Of that relaxation, 0.69 eV is the correction for the cell's size, mostly for the ions' polarisation beyond it. The motion and its forces are only those within the cell. By the forces that set off that motion, the phonons' mean energy is 24 meV, and so the Huang–Rhys factor is 87. That makes the band 0.53 eV wide at half its height in the cold, and 0.80 eV at 300 K. The two states' parabolas cross 1.5 eV up, which is the classical barrier to capture without light. Any error in HSE06's gap passes into these energies. This capture is at the level (−1/−2), 5.64 eV above the valence-band top and 1.50 eV below the conduction-band bottom. That isn't among the levels above, since the state at a charge of −1 misses being stable by 0.17 eV where it comes nearest. In that state, with one unpaired electron and 68% of the atoms' spin on one Zn, it has 4 F at 2.09 to 3.12 Å, where Ba had 9 F at 2.64 to 3.00 Å (of which 5 F are now 2.91 to 3.77 Å away), and lies 0.6 Å off the site. Stiff modes rule the phonons' mean energy, so the Huang–Rhys factor is a lower bound. The hole is taken from its band's edge, though by this method it first traps itself in this crystal, by 1.40 eV, which would lower the zero-phonon line by as much. In our tests in GaN, this method's emission peaks were 0.15 to 0.9 eV too low.", "A hole traps itself beside it by 1.47 eV, and in the perfect crystal by 1.40 eV, so the defect hardly binds it, and the energy and levels at a charge of +1 aren't counted.", "These numbers aren't settled, and are only for information. With the Fermi level at the valence-band top, the formation energy came out at −0.31 eV at a charge of +1. A localised carrier's energy is from an orbital of the distorted cell without it, and moves with its band edge from r²SCAN to HSE06. Counted from the valence-band top, the runs put the level (+1/0) at 1.47 eV.", "F₂ is taken as no richer than at 1000 K and 1 bar, and all else is at 0 K. With the Fermi level less than 0.74 eV below the conduction-band bottom its energy is below zero, so it would form until it had pushed the Fermi level back."], "on_the_method": {"known_error": "This sort of defect wasn't checked systematically, but donors' levels deeper than 0.1 eV were 0.4 eV from measured ones on average, and anion vacancies' 0.6 eV; formation energies were 0.5 eV off for Schottky and Frenkel pairs, nearly all in halides, and a like calculation of neutral oxygen vacancies was 0.8 eV off."}}, "run_times": {"this_property": ["Our DFT code, r²SCAN single point (12 atoms, 48 k-points): 11 s on 4 vCPUs (AMD EPYC).", "Our DFT code, HSE06 single point with band energies (12 atoms, 36 k-points, bands at 3 k-points): 51 s on 16 vCPUs (AMD EPYC).", "Our DFT code, r²SCAN single point with band energies (12 atoms, 135 k-points, bands at 4 k-points): 13 s on 4 vCPUs (AMD EPYC).", "Our DFT code, r²SCAN DFPT Γ-point phonons, permittivity and Born charges with their ground state (12 atoms, 48 k-points, further k-points of its own for the field's response): 24 s on 16 vCPUs (AMD EPYC).", "pydefect, finite-size charge corrections, 26 runs: 1 to 3 s each on 4 vCPUs (AMD EPYC), summing to 56 s.", "Its runs, timed or not, include those on the perfect crystal, and any on an element, but not those behind its hull of competing phases."]}}